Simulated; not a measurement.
{"formula": "BiMn2SnO6", "space_group": "P1", "property": "band gap and magnetic moments under pressure", "method": {"name": "r²SCAN+U (U = 1.7 eV on Mn), from cells of slightly less and more volume with the shape and atoms relaxed, at 0 K", "program": "dft", "known_error": "In our tests of r²SCAN on nine mostly stiff crystals without moments, the gap's dE/d ln V was on average 1.0 eV from the measured one and its dE/dP 7 meV per GPa, though a soft crystal's error per GPa can be many times that, and those tests say nothing of a magnet's slopes."}, "notes": ["The slopes leave out spin–orbit coupling, which can change them.", "The remaining notes are on the crystal's structure and ground state.", "In our tests on oxides, the gap in r²SCAN with a U missed measured ones by 0.5 eV on average, and was about as often too wide as too narrow.", "r²SCAN+U can choose the wrong magnetic order, or give one to a crystal that really has none."], "structure": {"cell": {"a": 5.32, "b": 5.429, "c": 5.789, "alpha": 62.41, "beta": 64.75, "gamma": 62.03}, "sites": [["Bi", "1a", 0, 0, 0], ["Mn", "1a", 0.2244, 0.1945, 0.365], ["Mn", "1a", 0.7335, 0.7233, 0.8119], ["Sn", "1a", 0.5241, 0.5103, 0.4439], ["O", "1a", 0.1409, 0.8136, 0.6074], ["O", "1a", 0.3429, 0.5351, 0.1721], ["O", "1a", 0.4327, 0.1198, 0.6206], ["O", "1a", 0.5811, 0.9032, 0.148], ["O", "1a", 0.7955, 0.4144, 0.6586], ["O", "1a", 0.9309, 0.3362, 0.1726]], "relaxed_in": "r²SCAN+U (U = 1.7 eV on Mn)", "starting_structure": "a calculated one from the Alexandria database"}, "values": {"gap_slope_with_pressure_meV_per_GPa": -29.3, "gap_slope_with_log_volume_eV": 3.68, "least_direct_gap_slope_with_log_volume_eV": 3.3, "log_moment_slope_with_log_volume": 0.15, "hydrostatic_bulk_modulus_GPa": 126}, "ground_state": {"method": "r²SCAN+U", "program": "dft", "energy_above_hull_meV_per_atom": 84, "band_gap_eV": 1.44, "band_gap_with_spin_orbit_eV": 1.4, "magnetic_order": "antiferromagnetic"}, "notes_on_the_results": {"notes": ["With 2% less and more volume (steps of 0.02 in ln V), and the shape and atoms relaxed, in the same magnetic order, the pressure changes by +2.66 and −2.37 GPa, which is a bulk modulus of 126 GPa. Each 1% of volume changes a by 0.18%, b by 0.19% and c by 0.41%, and the angles too.", "The r²SCAN+U gap changes by −71 meV when squeezed and by +77 meV when stretched, so dE/d ln V is 3.68 eV and dE/dP is −29.3 meV per GPa.", "The least direct gap changes by −64 meV when squeezed and by +68 meV when stretched, so its dE/d ln V is 3.30 eV and its dE/dP is −26.3 meV per GPa.", "The integral of the spin density's size, which is 0.91 μB per atom, changes by −0.30% when squeezed and by +0.29% when stretched, so d ln m/d ln V is 0.15."]}, "run_times": {"this_property": ["r²SCAN+U relaxation in a fixed cell, 9 runs (20 atoms, 168 k-points, spin-polarised): from 68 s (5 steps) to 1.9 min (6 steps) on 16 vCPUs (AMD EPYC), summing to 14 min.", "r²SCAN+U single point with band energies, 3 runs (20 atoms, 168 k-points, spin-polarised): from 42 s (bands at 68 k-points) to 50 s (bands at 86 k-points) on 16 vCPUs (AMD EPYC), summing to 2.3 min.", "Together these used 4.4 vCPU-hours."]}}